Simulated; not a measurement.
{"formula": "Cu2Au3Zn", "space_group": "Cmmm", "property": "relaxed structure and formation energy", "method": {"name": "r²SCAN", "program": "dft", "known_error": "On alloys and other crystals with few anions or none in our tests, it missed measured formation enthalpies by 0.05 eV per atom and volumes by 1.5% on average. Its competing phases and elements may have used any of our builds. Put on one zero, their energies agreed within 0.13 meV per atom in nine of ten, but about one magnetic run in fifty ended in another state."}, "notes": ["DFT took every step of the relaxation. No distortion of lower symmetry was looked for, except any that an order of spins or orbitals brings, so the crystal may be unstable against one.", "The values with spin–orbit coupling rest on a further run, with no atom moved. All the others leave it out.", "The hull is built from a list of measured and predicted phases of these elements, in the same method. Most of those were relaxed by a learned potential and then loosely by DFT, which in a few left the potential's cell as it was.", "In our tests the cohesive energies of 22 transition metals missed by 0.4 eV per atom on average, and a compound carries its elements' errors in proportion.", "The states at the Fermi level are averaged over about 0.1 eV.", "A label such as Cu1 counts that element's sites, in the structure's order.", "The formation energy is relative to fcc Cu, fcc Au and hcp Zn.", "Our list of phases has no other structure of this formula, so none was compared."], "values": {"formation_energy_eV_per_atom": -0.116, "energy_above_hull_meV_per_atom": 4, "cohesive_energy_eV_per_atom": 3.37, "band_gap_eV": 0.0, "states_at_fermi_level_per_eV_per_atom": 0.29, "unenhanced_sommerfeld_coefficient_mJ_per_K2_per_mol_of_atoms": 0.68, "density_g_per_cm3": 14.6, "volume_Å3_per_atom": 14.85, "magnetic_order": "none", "formation_energy_with_spin_orbit_eV_per_atom": -0.125, "band_gap_with_spin_orbit_eV": 0.0, "states_at_fermi_level_with_spin_orbit_per_eV_per_atom": 0.29, "dimensions_of_bonding": 3, "is_polar": false, "nearest_neighbours_Å": {"Cu–Au": 2.66, "Au–Zn": 2.67}, "neighbours": {"Cu1": "8 Au (4 at 2.66 and 4 at 2.68 Å) and 4 Cu at 3.02 Å", "Cu2": "8 Au (4 at 2.69 and 4 at 2.71 Å) and 4 Zn at 2.97 Å", "Cu3": "8 Au (4 at 2.67 and 4 at 2.68 Å) and 4 Cu (2 at 2.99 and 2 at 3.02 Å)", "Au1": "6 Cu (2 at 2.66, 2 at 2.67 and 2 at 2.71 Å), 2 Zn at 2.67 Å and 4 Au at 3.01 Å", "Au2": "5 Cu (1 at 2.67, 3 at 2.68 and 1 at 2.69 Å), 3 Zn (2 at 2.69 and 1 at 2.74 Å) and 4 Au at 3.01 Å", "Zn": "8 Au (2 at 2.67, 4 at 2.69 and 2 at 2.74 Å), 2 Cu at 2.97 Å and 2 Zn at 3.09 Å"}, "lowest_mixture_of_other_formulas": [{"formula": "CuAu2Zn", "space_group": "Fm-3m", "share_of_atoms": 0.667, "formation_energy_eV_per_atom": -0.153, "structure_is_from": "the Materials Project"}, {"formula": "CuAu", "space_group": "P4/mmm", "share_of_atoms": 0.333, "formation_energy_eV_per_atom": -0.055, "structure_is_from": "the Materials Project"}], "energy_above_that_mixture_meV_per_atom": 4}, "structure": {"cell": {"a": 4.256, "b": 12.784, "c": 6.55}, "sites": [["Cu", "2a", 0, 0, 0], ["Cu", "2d", 0, 0, 0.5], ["Cu", "4i", 0, 0.3321, 0], ["Au", "4l", 0, 0.5, 0.2432], ["Au", "8n", 0, 0.1666, 0.2485], ["Zn", "4j", 0, 0.3375, 0.5]], "relaxed_in": "r²SCAN", "before_relaxation": {"source": "a calculated one from the Alexandria database", "space_group": "Cmmm", "cell": {"a": 4.273, "b": 12.763, "c": 6.823}, "sites": [["Cu", "2a", 0, 0, 0], ["Cu", "2d", 0, 0, 0.5], ["Cu", "4i", 0, 0.3306, 0], ["Au", "4l", 0, 0.5, 0.2407], ["Au", "8n", 0, 0.1665, 0.2501], ["Zn", "4j", 0, 0.3387, 0.5]]}}, "notes_on_the_results": {"notes": ["The relaxed crystal is itself among the listed phases, one from Alexandria.", "No lower state came from starting with parallel spins."]}, "run_times": {"relaxation_and_ground_state": ["The learned potential PET-MAD, first guess at the structure, which DFT may not use (12 atoms): 12 s on 4 vCPUs (AMD EPYC).", "r²SCAN single point, 10 runs (12 atoms): from 15 s (192 k-points, light settings) to 40 s (480 k-points) on 4 vCPUs (AMD EPYC), summing to 4.2 min.", "r²SCAN relaxation, 2 runs (12 atoms, 216 k-points): 14 s (5 steps) and 17 s (7 steps) on 16 vCPUs (AMD EPYC).", "r²SCAN relaxation (12 atoms, 96 k-points, 5 steps): 23 s on 4 vCPUs (AMD EPYC).", "r²SCAN single point with band energies (12 atoms, 240 k-points, bands at 204 k-points): 23 s on 16 vCPUs (AMD EPYC).", "r²SCAN single point with density of states (12 atoms, 144 k-points, 1,152-point k-mesh for the density of states): 12 s on 16 vCPUs (AMD EPYC).", "r²SCAN+SOC single point with density of states (12 atoms, 144 k-points, 1,152-point k-mesh for the density of states): 57 s on 16 vCPUs (AMD EPYC).", "Together these used 52 vCPU-minutes."]}}